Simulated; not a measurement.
{"formula": "Cs2CeI2Br4", "space_group": "I4/mmm", "property": "effective masses", "method": {"name": "r²SCAN+rVV10 without spin–orbit coupling or phonons, as the bare bands' conductivity masses, averaged over each edge's carriers at 300 K", "program": "The DFT code and BoltzTraP2 26.3.1"}, "notes": ["A carrier's mass is the harmonic mean over directions.", "The distance to the next band is the least at one k-point, among the states within 0.1 eV of the edge.", "A density-of-states mass gives the effective density of states at 300 K, and can lie under the conductivity mass where a band isn't parabolic.", "Spin–orbit coupling on its heavy atoms can change the masses markedly.", "Spin–orbit coupling splits a degenerate valence top, and can make the holes' density-of-states mass lighter.", "Values are capped at 50 mₑ. A heavier mass is only rough, and the interpolation's noise can make it far too light.", "Coordinates of k are in the reciprocal axes of the conventional cell.", "The remaining notes are on the crystal's structure and ground state.", "r²SCAN leaves the 4f electron of trivalent Ce at the Fermi level, which can make an insulator a metal. A partly filled 4f shell has several states in r²SCAN, and a calculation can end in one that is up to 0.1 eV per atom above the lowest.", "With spin–orbit coupling a gap in r²SCAN+rVV10 is usually too narrow, so it needn't be nearer the real one than the gap without."], "caution": "Some of these results are doubtful; see the notes after them.", "values": {"electron_mass_mₑ": "over 50", "electron_masses_by_direction_mₑ": {"in the ab plane": "over 50", "along c": "over 50"}, "electron_density_of_states_mass_mₑ": 35, "effective_density_of_conduction_states_at_300_K_per_cm3": 5.2e+21, "conduction_bottom_at": "Γ", "distance_to_the_next_conduction_band_eV": 0.18, "hole_mass_mₑ": 1.3, "hole_masses_by_direction_mₑ": {"in the ab plane": 1.9, "along c": 0.86}, "hole_density_of_states_mass_mₑ": 3.1, "effective_density_of_valence_states_at_300_K_per_cm3": 1.4e+20, "valence_top_at": "Γ", "distance_to_the_next_valence_band_eV": 0.0}, "structure": {"cell": {"a": 7.985, "c": 11.313}, "sites": [["Cs", "4d", 0, 0.5, 0.25], ["Ce", "2a", 0, 0, 0], ["I", "4e", 0, 0, 0.2661], ["Br", "8h", 0.2455, 0.2455, 0]], "relaxed_in": "r²SCAN+rVV10", "starting_structure": "a calculated one from the Alexandria database"}, "ground_state": {"method": "r²SCAN+rVV10", "program": "dft", "energy_above_hull_meV_per_atom": 16, "magnetic_order": "none"}, "notes_on_the_results": {"notes": ["Electrons, whose edge lies at Γ: 28000 mₑ in the ab plane and 24000 along c, with a harmonic mean of 26000. Their density-of-states mass, with all bands and valleys, is 34.9 mₑ. At the edge's own wavevector, the next band lies 0.21 eV higher. Among the states within 0.1 eV of the edge, that vertical distance falls to about 0.18 eV.", "Two bands meet at the valence top, to within 5 meV.", "HSE06 puts the conduction bottom at zone-boundary point k = (0.5, 0, 0.5), so the electrons' masses may differ from these.", "With spin–orbit coupling the conduction bottom is at the zone-boundary point k = (0.5, 0.5, 0), so the electrons' masses may differ from these.", "The conduction band may be cerium's 4f, which r²SCAN misplaces.", "The remaining notes are on the crystal's structure and ground state.", "At its size, the gap in r²SCAN+rVV10 is typically 20 to 40% too narrow, by our tests, and can be under half the real one.", "Its Ce comes out tetravalent, with no moment, which is doubtful in a compound without N, O, F or Cl: in our tests Ce was trivalent in all 30 such compounds that had a gap and a measured structure, though most of their formulas ask for that. So the real crystal, if it exists, may have moments on Ce, and then a narrower gap or none, whatever the method's usual error."], "on_the_method": {"known_error": "We have no test on bands as narrow as its electrons', whose masses depend strongly on the functional, and whose real carriers often hop as small polarons."}}, "run_times": {"this_property": ["r²SCAN+rVV10 single point with band energies (9 atoms, 3×3×3 k-mesh, bands at 22 k-points): 11 s on 4 vCPUs (AMD EPYC).", "r²SCAN+rVV10 single point with band energies, 4 runs (9 atoms, 3×3×3 k-mesh): from 10 s (bands at 115 k-points) to 21 s (bands at 320 k-points) on 16 vCPUs (AMD EPYC), summing to 63 s.", "BoltzTraP2, band interpolation and Boltzmann transport (9 atoms, 12 bands, 310 irreducible k-points): 8 s on 4 vCPUs (AMD EPYC).", "Together these used 18 vCPU-minutes."]}}